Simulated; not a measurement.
{"formula": "ZnO", "space_group": "P6_3mc", "property": "point defect", "of": {"defect": "La on Zn's site"}, "method": {"name": "DD-RSH-CAM supercell at one k-point, with the atoms relaxed from where r²SCAN left them after a search in PBEsol, and corrected for its size, with r²SCAN's changes of energy in a larger supercell of 140 atoms", "program": "VASP 6.6.1, with our DFT code for the band gap and the permittivities, and pydefect 0.10.1 for the correction", "known_error": "Seventeen donors' levels were 0.19 eV from measured ones on average, but the six deeper than 0.1 eV were 0.4 off and the worst 1.7; those tests had no larger supercell and no relaxation in the hybrid. This method failed a later check on impurities of many sorts, though it would have passed without the cases in Ge. It missed 6 of 24 measured levels, and we allowed at most a fifth. With each missed one put at a band edge, it was off by 19% of the gap on average, and a guess of mid-gap by 28%. That leaves out 82 more, which it hadn't settled or hadn't been run for. Of the 17 in hosts other than Ge it missed 3, and was off by 14%, against that guess's 25%."}, "notes": ["Charges from +1 to −1 were calculated, in a supercell of 72 atoms whose images lie 9.7 Å apart. There, at one mean-value k-point, away from Γ, VASP relaxed ten defect structures with PBEsol, and then, with r²SCAN, the best at each charge that the defect held. A relaxation stops, often at its first step in the second functional, once it is predicted to gain under 4 meV more in the first or 8 meV in the second, and that gain is counted. One that runs out of steps may have up to 50 meV left. The size correction (after Kumagai and Oba) uses a static permittivity of 8.8 to 9.7 by axis.", "Only the nearest neighbours are listed, so longer bonds may be left out.", "The remaining notes are on the crystal's structure and ground state.", "The gap of an oxide of Zn, Cd, In or tetravalent Sn in r²SCAN is often half the real one."], "caution": "Some of these results are doubtful; see the notes after them.", "values": {"host_band_gap_eV": 3.92, "stable_charges": [1, 0], "further_charges_may_be_stable": true, "transition_levels": [{"charges": "+1/0", "above_valence_band_eV": 3.89, "below_conduction_band_eV": 0.03, "kind": "shallow donor"}]}, "structure": {"cell": {"a": 3.235, "c": 5.212}, "sites": [["Zn", "2b", "1/3", "2/3", 0], ["O", "2b", "1/3", "2/3", 0.3795]], "relaxed_in": "r²SCAN", "starting_structure": "a measured one from the Crystallography Open Database"}, "ground_state": {"method": "r²SCAN", "program": "our DFT code", "energy_above_hull_meV_per_atom": 0, "magnetic_order": "none"}, "notes_on_the_results": {"notes": ["VASP then relaxed the perfect cell and two of the defect's structures in DD-RSH-CAM, on the same lattice. The perfect cell's atoms moved by up to 0.01 Å, which gained 0.01 eV, and the defect's structures were given the same moves beforehand. The valence-band top is the perfect cell's highest level, moved by r²SCAN's step from its k-point to the true top, and the gap of 3.9 eV is DD-RSH-CAM's by our DFT code. DD-RSH-CAM's share of exact exchange falls from 100% at short range to 23% at long range, which is the inverse of the crystal's electronic permittivity, and is half way between at 0.3 Å.", "With r²SCAN, VASP also relaxed the states that are stable or nearly so in a larger supercell, of 140 atoms whose images lie 12.4 Å apart, and corrected them likewise. That changed their energies by −0.13 eV at +1. DD-RSH-CAM wasn't run in that cell, and its energies at those charges are given the same changes.", "As the Fermi level rises through the gap, the defect's charge goes from +1 to 0. (+1/0) is shallow: no deeper state of its electron was found, and a hydrogen-like model with a calculated band mass of 0.2 free-electron masses binds it by roughly 0.034 eV. No negative state was found to be stable in the gap.", "Counting from the valence-band top, the study from r²SCAN's energies, in HSE06's gap of 2.5 eV, has (+1/0) shallow, about 0.034 eV from the conduction-band bottom by a hydrogen-like model.", "At a charge of +1, it has 4 O at 2.21 to 2.26 Å, where Zn had 4 O at 1.97 Å.", "In DD-RSH-CAM some of the charge is in a band at a charge of 0, so that state is left out.", "The defect's own relaxation in DD-RSH-CAM gained 0.07 eV at +1.", "Where La has a partly filled d or f shell, its levels are less sure, since its starting structures and spins come from semilocal functionals, and a hybrid too can misplace such a shell. At a charge of −1 the extra electrons spread widely from each of the search's usual starting structures that settled in PBEsol, whose conduction band lies too low. So four distorted starting structures were relaxed again at a k-point where that band lies 1.32 eV higher. None gave a settled structure with those electrons localised in the gap. A DX centre isn't ruled out.", "These further numbers aren't settled. A state at a charge of 0 isn't counted, since some of the charge is in a band. If it is counted, then by DD-RSH-CAM's own states, at +1 and 0, (+1/0) lies 0.41 eV inside the conduction band. The energy of so spread an electron depends on the cell. At its one k-point, the perfect crystal's lowest empty level lies 0.91 eV above the conduction-band bottom, and the electron gains up to 0.43 eV by exchange with itself.", "A shallow level's depth isn't the hybrid's own, since the model takes its mass and permittivity from the study in r²SCAN. In our tests on nine oxides of Zn, Cd or main-group metals, DD-RSH-CAM's gap was always wider than the measured one, by 0.7 eV on average. So this gap may be too wide, and levels may lie nearer one edge or both than is given.", "The functionals r²SCAN, HSE06 and DD-RSH-CAM agree that this defect can turn positive (a donor level), and that it is stable at a charge of +1 and 0. A level counts here however deep it is, and needn't dope the crystal. Further charges may be stable in each. The one level that can be compared is (+1/0): r²SCAN, HSE06 and DD-RSH-CAM make it shallow by the same hydrogen-like model, and differ by 1% of the gap. These results aren't independent: each hybrid starts from r²SCAN's structures and spins and tries no other charge, and r²SCAN takes HSE06's band edges.", "Across a series of dopants on Zn's site in this crystal, r²SCAN and HSE06 mostly agree on the trend of the levels that both give as values. Among 14 dopants, 63 pairs of those levels have the same charges and lie at least 5% of the gap apart in some functional, and both put 62 of these pairs in the same order. That leaves out any level that one of them doesn't settle, on which they may agree less. On whether a dopant can turn positive, negative, both or neither anywhere in the gap, they agree for 13 of the 13 whose stable charges both give. DD-RSH-CAM has too few of those levels to be compared."]}, "run_times": {"this_property": ["Our DFT code, r²SCAN DFPT permittivity and Born charges with their ground state (4 atoms, 600 k-points, further k-points of its own for the field's response): 21 s on 4 vCPUs (Intel Xeon).", "Our DFT code, RPA@r²SCAN dielectric matrix at one q-point with its ground state (4 atoms, 18 k-points, 424 empty bands, 150 eV screening cutoff): 4 s on 4 vCPUs (Intel Xeon).", "Our DFT code, DD-RSH-CAM single point (4 atoms, 405 k-points): 11 s on 16 vCPUs (Intel Xeon).", "Our DFT code, DD-RSH-CAM's screened stand-in single point with band energies (4 atoms, 405 k-points, bands at 1 k-point): 10 s on 16 vCPUs (Intel Xeon).", "Our DFT code, r²SCAN single point (4 atoms, 245 k-points): 4 s on 4 vCPUs (Intel Xeon Platinum 8488C).", "Our DFT code, HSE06 single point with band energies (4 atoms, 405 k-points, bands at 1 k-point): 16 s on 16 vCPUs (AMD EPYC).", "Our DFT code, r²SCAN single point with band energies (4 atoms, 486 k-points, bands at 4 k-points): 6 s on 4 vCPUs (Intel Xeon Platinum 8488C).", "Our DFT code, r²SCAN DFPT Γ-point phonons, permittivity and Born charges with their ground state (4 atoms, 600 k-points, further k-points of its own for the field's response): 44 s on 4 vCPUs (Intel Xeon).", "pydefect, finite-size charge corrections, 11 runs: 2 s each on 4 vCPUs, summing to 22 s.", "Its runs, timed or not, include those on the perfect crystal, and the semilocal search for the defect's structures."]}}